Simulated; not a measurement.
{"formula": "FeHfF6", "space_group": "Immm", "property": "altermagnetism and spin splitting", "method": {"name": "r²SCAN+U (U = 2.5 eV on Fe)", "program": "dft", "known_error": "Its classing of a given order agreed with a second analysis for all 137 antiferromagnets in our tests, so it is as sure as the calculated order and structure."}, "notes": ["The values leave out spin–orbit coupling.", "The remaining notes are on the crystal's structure and ground state.", "In our tests on five chlorides and bromides, the gap in r²SCAN with a U was up to 1.5 eV too narrow. We have tested no fluoride, whose gap may be several eV too narrow.", "r²SCAN+U can choose the wrong magnetic order, or give one to a crystal that really has none.", "With a U, an order of the d orbitals can distort a crystal far more than it really does."], "values": {"is_altermagnet": false, "largest_spin_moment_within_a_sphere_μB": 3.51}, "structure": {"cell": {"a": 5.663, "b": 5.811, "c": 8.168}, "sites": [["Fe", "2a", 0, 0, 0], ["Hf", "2c", 0.5, 0.5, 0], ["F", "4i", 0, 0, 0.2558], ["F", "8n", 0.2501, 0.2562, 0]], "relaxed_in": "r²SCAN+U (U = 2.5 eV on Fe)", "starting_structure": "a calculated one from the Materials Cloud three-dimensional crystals database, as copied in the data set Massive Atomic Diversity"}, "ground_state": {"method": "r²SCAN+U", "program": "dft", "energy_above_hull_meV_per_atom": 17, "magnetic_order": "antiferromagnetic"}, "notes_on_the_results": {"notes": ["In the calculated order, spins are opposed in all of the Fe–Fe pairs at 5.66 Å and in half at 5.76 Å. The real crystal's pattern can be another.", "It isn't an altermagnet, since a translation takes one spin's atoms to the other's, which makes the two spins' bands the same at every k-point. None of the orders that were searched is one.", "The remaining notes are on the crystal's structure and ground state.", "The crystal's relaxation began in space group Fm-3m with 8 atoms in the primitive cell, and didn't keep that symmetry."]}}